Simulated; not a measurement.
{"formula": "Rb5AuH4", "space_group": "C2/m", "property": "refractive index and optical absorption", "method": {"name": "r²SCAN+rVV10 by independent particles, moved to HSE06's gap, without excitons, local fields, phonons or spin–orbit coupling", "program": "dft", "known_error": "In our tests on 54 crystals with direct gaps over 1.2 eV, it missed the refractive index measured below the gap by 3% on average, while Abbe numbers were about a quarter too high, and absorption near the edge was often only half the measured."}, "notes": ["If p, d or f levels of Au form a band edge, spin–orbit coupling mixes them, which can shrink the spread between polarisations.", "The onsets share the error of HSE06's gap. In our tests on 150 semiconductors to which it gave 1 to 4 eV, HSE06 missed the measured gap by 0.3 eV on average, and was up to about 1 eV too narrow in ionic ones.", "Coordinates of k are in the reciprocal axes of the conventional cell.", "The remaining notes are on the crystal's structure and ground state.", "The gap in r²SCAN+rVV10 is typically 20 to 30% too narrow, by our tests."], "caution": "Some of these results are doubtful; see the notes after them.", "values": {"refractive_index_at_long_wavelengths": 1.78, "electronic_permittivity": 3.17, "refractive_index_at_589_nm": 1.88, "refractive_index_at_589_nm_by_polarisation": {"at 10° from c": 1.87, "nearly perpendicular to the bc plane": 1.87, "along b": 1.9}, "birefringence_at_long_wavelengths": 0.016, "birefringence_at_589_nm": 0.031, "abbe_number": 9.5, "onset_of_direct_absorption_at_1_per_μm_eV": 3.19, "onset_above_band_gap_eV": 0.0, "onset_of_direct_absorption_at_10_per_μm_eV": 3.41, "direct_absorption_at_589_nm_per_μm": 0, "efficiency_of_an_ideal_solar_cell_0.5_μm_thick_by_direct_absorption_percent": 2.8}, "structure": {"cell": {"a": 14.436, "b": 4.307, "c": 10.807, "beta": 119.31}, "sites": [["Rb", "2a", 0, 0, 0], ["Rb", "4i", 0.2072, 0, 0.8194], ["Rb", "4i", 0.386, 0, 0.6202], ["Au", "2c", 0, 0, 0.5], ["H", "4i", 0.2007, 0, 0.2871], ["H", "4i", 0.4036, 0, 0.0961]], "relaxed_in": "r²SCAN+rVV10", "starting_structure": "a calculated one from the Alexandria database"}, "ground_state": {"method": "r²SCAN+rVV10", "program": "dft", "energy_above_hull_meV_per_atom": 43, "magnetic_order": "none"}, "notes_on_the_results": {"notes": ["Every transition is moved up by 0.52 eV, which makes the least direct gap 3.19 eV, as in HSE06. That is also its band gap.", "The transition across r²SCAN+rVV10's least direct gap, at the zone-boundary point k = (0.5, 0.5, −0.5), is allowed: its Kane energy 2|p|²/m is 2.04 eV, as a mean over polarisations.", "Some polarisation reaches 1 per μm at 3.19 eV, and at 3.29 eV all of them do, a spread of 0.10 eV. The first polarisation lies along b and the last at 28° from c, 90° apart.", "Up to 10 eV, the mean ε₂, smoothed by 0.1 eV, has peaks of 3.5 at 4.4 eV, 3.2 at 5.3 eV, 2.4 at 7.7 eV and 1.2 at 9.3 eV.", "Sunlight (AM1.5G) offers 1.1 mA/cm² above the band gap of 3.19 eV, of which a film 500 nm thick on a mirror, with no reflection at its front, absorbs 1.1. With only the radiative loss of a perfect absorber with that gap, a film's efficiency would be 2.8%.", "Spin–orbit coupling, which is left out, narrows the least direct gap by 0.07 eV, and may move the onsets by as much."]}, "run_times": {"this_property": ["HSE06 single point with band energies (10 atoms, 36 k-points, bands at 4 k-points): 11 s on 16 vCPUs (Intel Xeon).", "r²SCAN+rVV10 single point with independent-particle optics (10 atoms, 81 k-points, 86 bands, k·p interpolation between the k-points): 74 s on 4 vCPUs (Intel Xeon).", "r²SCAN+rVV10 single point with independent-particle optics (10 atoms, 81 k-points, 1 k-point for the optics, 23 empty bands): 44 s on 4 vCPUs (Intel Xeon).", "Together these used 11 vCPU-minutes."]}}